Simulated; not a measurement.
{"capacitor": "A film of polar (Pca2₁) Hf₀.₅Zr₀.₅O₂ (001), 8 cation planes thick, at the polar bulk's lattice, on W(110) and under Mo(110)", "model": "It's a periodic stack at 0 K, which starts as one domain with abrupt, coherent interfaces, though the search may move their outermost anions. The two electrodes' slabs touch across the cell's boundary, which shorts the capacitor. The cell's area is 79.2 Å², each plane has 6 of the film's cations, and the electrodes are strained onto it. The alloy is one ordered arrangement, with the same composition in every layer, so its gap can differ from a random alloy's. Unless a change is named, the film starts stoichiometric, with each face ending in half of a plane of O, one for each outermost cation. Polarisation is counted from the cubic fluorite's, with every O kept between its two planes of cations.", "method": "Plane-wave PAW DFT in VASP 6.6.1 at 520 eV, with 2 irreducible k-points, Gaussian smearing of 0.15 eV and no spin. For each face the learned potential PET-MAD proposed structures, from a basin-hopping search of the registry and the outermost atoms' places, at one orientation of the electrode. Where it found several low ones, they were ranked by three DFT steps each, in a film of 6 cation planes whose middle was held as in the bulk. PET-MAD alone chose the two electrodes' registry on each other. The whole stack's atoms and its third cell vector were then relaxed in r²SCAN+rVV10, with PET-MAD proposing the steps. Every other method is a single point on that structure. A barrier is the distance from the Fermi level to the film's band edge, extrapolated to its outermost cations along the straight line of the electrostatic potential at its middle's atoms, whose slope is the field. In a polar (001) fluorite that line is fitted with a tail from each face, which falls to 31% a plane, so its field is the one that the middle would have without the faces' distortions. r²SCAN+rVV10's edges are those of a crystal that repeats the film's middle, on a Γ-centred mesh and without spin–orbit coupling. Each other method's edges are those, moved by its difference from r²SCAN+rVV10 in the bulk. r²SCAN+rVV10, PBEsol, LDA and RPBE, whose gaps are too small, are each self-consistent in the whole stack, as is TASK, whose gap is wider. The values with HSE06's edges keep r²SCAN+rVV10's potential and Fermi level in the stack. The polarisation is the Berry phase of the crystal that repeats the middle, and the displacement field adds the electrons' response to the film's field, by PBEsol's optical permittivity. A layer's offset is null where it lacks a fifth or more of the bulk's anions. A contact is a pair within 1.2 times the sum of its covalent radii, and isn't a bond where anions lie between two metals.", "known_errors": "These ideal interfaces miss our marks against measured ones, which are rough, oxidised and full of defects. Our 52 barriers with HSE06's edges are a mean of 0.6 eV (28%) off, counting three that we couldn't calculate as wholly wrong, and their changes between electrodes 0.47 eV (94%), with 71% of signs right. In GaN the Fermi level always came out too near the valence band, by up to 1.2 eV. In our own tests, HSE06 in the whole stack differed from its edges alone by a mean of 0.15 eV, and by up to 0.7 (25%). An electrode twice as thick moved two stacks' barriers by up to 0.07 eV (3%), and Quantum ESPRESSO matched VASP's PBEsol barriers to a mean of 0.01 eV (under 1%). The barriers' changes on switching also miss our mark. Eight are a mean of 0.7 eV (130%) from measured ones, which is worse than guessing no change. SrRuO₃'s screening length on BaTiO₃ is 2.1 and 3.4 times two measured ones. An electrode twice as thick moved two stacks' changes by 0.05 eV (14 and 10%). The four built-in voltages that we checked against measurements were a mean of 1.3 V (about 190%) off, and two had the wrong sign. These energies have no measured values to be checked against. Faces of nearly the same energy can have very different barriers, and the search can miss a lower one. Between HfO₂, Hf₀.₅Zr₀.₅O₂ and ZrO₂ on one electrode, beyond the usual shift between those films, 30% of the barriers differed by over 0.25 eV (14% of their mean), and the worst by 2.5 eV, which can reverse the change on switching. So such a difference may come from the face that was found, and not from the film or electrode.", "the_film's_bulk": {"lattice": "stress-free", "atoms_in_its_cell": 12, "that_cell's_r²SCAN+rVV10_edges_A": [5.245, 5.035, 5.057], "angles_deg": [90.0, 90.0, 90.0], "gaps_eV": {"r²SCAN+rVV10": 4.59, "LDA": 3.97, "RPBE": 4.14, "TASK": 5.33, "HSE06": 5.75}, "the_polar_phase's_r²SCAN+rVV10_polarisation_across_the_film_uC_per_cm2": 54.7, "its_PBEsol_optical_permittivity": 5.22}, "the_bottom_electrode": {"crystal": "bcc W", "face": "W(110)", "r²SCAN+rVV10_bulk_a_b_c_A": [3.153, 3.153, 3.153], "principal_strains_to_fit_the_film_percent": [2.1, 0.3], "atomic_planes": 5, "atoms_in_its_first_plane": {"W": 11}}, "the_top_electrode": {"crystal": "bcc Mo", "face": "Mo(110)", "r²SCAN+rVV10_bulk_a_b_c_A": [3.14, 3.14, 3.14], "principal_strains_to_fit_the_film_percent": [2.6, 0.7], "atomic_planes": 5, "atoms_in_its_first_plane": {"Mo": 11}}, "on_switching": {"about": "Each polarity has its own lowest interfaces, so these include any change in their bonding or registry, which a real electrode may not follow. The effective screening length is ε₀ times the barrier's change over the displacement field's, and is negative where that bonding outweighs the imperfect screening.", "the_bottom_electrode": {"electron_barrier_with_the_polarisation_pointing_away_less_towards_it_eV": {"r²SCAN+rVV10": -0.52, "LDA": -0.48, "RPBE": -0.48, "TASK": -0.56, "the_methods_agree_in_sign": "yes", "PBEsol_on_a_finer_k-mesh": -0.48}, "r²SCAN+rVV10_effective_screening_length_A": -0.04}, "the_top_electrode": {"electron_barrier_with_the_polarisation_pointing_away_less_towards_it_eV": {"r²SCAN+rVV10": 0.07, "LDA": 0.04, "RPBE": 0.04, "TASK": 0.07, "the_methods_agree_in_sign": "too close to tell", "PBEsol_on_a_finer_k-mesh": 0.06}, "r²SCAN+rVV10_effective_screening_length_A": 0.005}, "built-in_voltage_as_the_top's_electron_barrier_less_the_bottom's_interpolated_to_no_displacement_field_V": {"r²SCAN+rVV10": -0.2, "LDA": -0.19, "RPBE": -0.19, "TASK": -0.22, "the_methods_agree_in_sign": "yes"}, "mean_of_the_two_electron_barriers_upwards_less_downwards_eV": {"r²SCAN+rVV10": -0.29, "LDA": -0.26, "RPBE": -0.26, "TASK": -0.32, "the_methods_agree_in_sign": "yes"}, "energy_polarised_upwards_less_downwards_J_per_m2": {"r²SCAN+rVV10": 0.16, "LDA": 0.12, "RPBE": 0.2, "the_methods_agree_in_sign": "yes", "PBEsol_on_a_finer_k-mesh": 0.15}, "r²SCAN+rVV10_voltage_on_the_top_electrode_that_would_make_both_equally_stable_to_first_order_V": -0.14}, "polarised_upwards": {"outcome": "It stays polar, with 99% of the bulk's polarisation across its middle.", "between_the_outermost_cation_planes_A": 17.63, "barriers_at_the_bottom_and_top_eV": {"HSE06's edges on r²SCAN+rVV10's line-up": {"for_electrons": [1.93, 1.94], "for_holes": [3.84, 3.83]}, "r²SCAN+rVV10": {"for_electrons": [1.51, 1.52], "for_holes": [3.1, 3.09]}, "LDA": {"for_electrons": [1.21, 1.23], "for_holes": [2.78, 2.76]}, "RPBE": {"for_electrons": [1.32, 1.35], "for_holes": [2.83, 2.81]}, "TASK": {"for_electrons": [1.82, 1.83], "for_holes": [3.52, 3.51]}, "PBEsol_on_a_finer_k-mesh": {"for_electrons": [1.27, 1.29], "for_holes": [2.77, 2.75]}}, "upward_field_in_the_film_MV_per_cm": {"r²SCAN+rVV10": 0.1, "LDA": 0.1, "RPBE": 0.1, "TASK": 0.1}, "r²SCAN+rVV10_in_the_middle": {"upward_polarisation_of_its_structure_at_no_field_uC_per_cm2": 54.4, "upward_displacement_field_uC_per_cm2": 54.5, "strain_across_the_film_percent": -0.1}, "r²SCAN+rVV10_cation_planes_from_the_bottom": {"height_A": [0.0, 2.5, 5.04, 7.57, 10.1, 12.62, 15.14, 17.63], "cations'_offset_above_their_layer's_anions_A": [null, 0.27, 0.29, 0.29, 0.29, 0.29, 0.29, null], "that_offset_in_the_bulk_A": [0.29, 0.29, 0.29, 0.29, 0.29, 0.29, 0.29, 0.29], "states_at_the_Fermi_level_per_eV_and_cation": [0.11, 0.0064, 0.00034, 2.9e-05, 4.7e-05, 0.00057, 0.0074, 0.14], "cations'_mean_Bader_charge_e": [2.44, 2.67, 2.67, 2.67, 2.67, 2.67, 2.66, 2.26]}, "r²SCAN+rVV10_interfaces": {"bottom": {"outermost_cations_to_the_electrode's_first_plane_A": 2.79, "that_plane's_buckling_A": 0.23, "outermost_non-metals'_heights_beyond_those_cations_A": {"O": [1.12, 1.19, 1.21, 1.37, 1.37, 1.47]}, "contacts_from_the_film_to_the_electrode": [{"pair": "O–W", "per_nm2": 18.9, "shortest_and_mean_A": [2.07, 2.18]}, {"pair": "Hf–W", "per_nm2": 15.1, "shortest_and_mean_A": [2.93, 3.51]}, {"pair": "Zr–W", "per_nm2": 13.9, "shortest_and_mean_A": [2.93, 3.41]}], "Bader_charge_of_the_electrode's_nearer_half_e_per_nm2": 3.16, "outermost_non-metals'_mean_Bader_charges_e": {"O": -1.26}, "search": "PET-MAD relaxed 192 structures, and DFT tried 4. In J/m² over the chosen one they had 0.00, 0.04, 0.20, 0.16 in r²SCAN+rVV10, roughly, and 0.00, 0.04, 0.13, 0.14 on PET-MAD."}, "top": {"outermost_cations_to_the_electrode's_first_plane_A": 2.56, "that_plane's_buckling_A": 0.31, "outermost_non-metals'_heights_beyond_those_cations_A": {"O": [0.26, 0.36, 0.47, 0.83, 0.84, 1.1]}, "contacts_from_the_film_to_the_electrode": [{"pair": "O–Mo", "per_nm2": 11.4, "shortest_and_mean_A": [2.11, 2.17]}, {"pair": "Hf–Mo", "per_nm2": 13.9, "shortest_and_mean_A": [2.79, 3.27]}, {"pair": "Zr–Mo", "per_nm2": 13.9, "shortest_and_mean_A": [2.79, 3.18]}], "the_film_is_reconstructed_here": "Its atoms under the outermost cations lie up to 0.8 Å from the bulk's sites.", "Bader_charge_of_the_electrode's_nearer_half_e_per_nm2": 0.39, "outermost_non-metals'_mean_Bader_charges_e": {"O": -1.26}, "search": "PET-MAD relaxed 192 structures, and DFT tried 4. In J/m² over the chosen one they had 0.17, 0.00, 0.04, 0.03 in r²SCAN+rVV10, roughly, and -0.03, 0.00, 0.01, 0.01 on PET-MAD."}}, "r²SCAN+rVV10_structure": {"formula": "O96Hf24Zr24Mo55W55", "cell_A": [[5.245, 0.0, 0.0], [0.005, 15.105, 0.0], [-1.92, -5.804, 42.648]], "only_these_atoms_are_printed": "those from 0.7 Å inside the outermost cations' planes to 3.7 Å outside", "atoms_x_y_z_A": "W 3.42 3.06 -2.91; W 0.66 4.56 -2.90; W 2.13 11.34 -2.89; W 3.90 0.49 -2.84; W 4.96 10.04 -2.83; W 0.99 1.77 -2.74; W 1.54 14.24 -2.74; W 2.47 8.51 -2.74; W 2.99 5.81 -2.71; W 0.04 7.13 -2.71; W 4.43 12.67 -2.68; O 1.38 9.97 -1.47; O 4.20 8.72 -1.37; O 3.36 14.21 -1.37; O 0.67 3.35 -1.21; O 3.29 4.24 -1.19; O 0.58 13.39 -1.12; Zr 2.43 12.67 -0.05; Hf 5.03 4.92 -0.04; Zr 2.40 2.62 -0.03; Hf 5.06 15.06 0.00; Zr 2.53 7.55 0.03; Hf 5.10 10.04 0.10; O 0.76 6.62 0.63; O 3.39 11.01 0.68; O 3.38 0.95 0.70; Hf 0.18 12.57 17.40; Zr 2.68 0.05 17.58; Hf 0.08 2.62 17.64; Hf 0.03 7.67 17.70; Zr 2.75 9.90 17.71; Zr 2.72 4.78 17.73; O 2.00 1.94 17.89; O 4.57 0.79 17.98; O 4.07 6.17 18.10; O 1.65 11.46 18.45; O 1.43 6.32 18.47; O 1.13 14.01 18.73; Mo 2.00 2.26 20.03; Mo 4.71 0.82 20.09; Mo 0.67 10.31 20.09; Mo 1.29 7.67 20.19; Mo 1.41 4.91 20.19; Mo 3.02 11.79 20.19; Mo 3.66 9.00 20.20; Mo 4.33 3.54 20.22; Mo 3.99 6.29 20.22; Mo 5.24 13.13 20.33; Mo 2.41 14.53 20.34"}}, "polarised_downwards": {"outcome": "It stays polar, with 106% of the bulk's polarisation across its middle.", "between_the_outermost_cation_planes_A": 17.61, "barriers_at_the_bottom_and_top_eV": {"HSE06's edges on r²SCAN+rVV10's line-up": {"for_electrons": [2.45, 2.01], "for_holes": [3.33, 3.76]}, "r²SCAN+rVV10": {"for_electrons": [2.02, 1.59], "for_holes": [2.59, 3.03]}, "LDA": {"for_electrons": [1.69, 1.27], "for_holes": [2.3, 2.73]}, "RPBE": {"for_electrons": [1.81, 1.39], "for_holes": [2.35, 2.77]}, "TASK": {"for_electrons": [2.38, 1.91], "for_holes": [2.96, 3.44]}, "PBEsol_on_a_finer_k-mesh": {"for_electrons": [1.75, 1.35], "for_holes": [2.29, 2.7]}}, "upward_field_in_the_film_MV_per_cm": {"r²SCAN+rVV10": -2.5, "LDA": -2.4, "RPBE": -2.4, "TASK": -2.7}, "r²SCAN+rVV10_in_the_middle": {"upward_polarisation_of_its_structure_at_no_field_uC_per_cm2": -57.8, "upward_displacement_field_uC_per_cm2": -59.0, "strain_across_the_film_percent": -0.2}, "r²SCAN+rVV10_cation_planes_from_the_bottom": {"height_A": [0.0, 2.49, 5.0, 7.53, 10.05, 12.58, 15.11, 17.61], "cations'_offset_above_their_layer's_anions_A": [null, -0.31, -0.31, -0.31, -0.3, -0.3, -0.29, null], "that_offset_in_the_bulk_A": [-0.29, -0.29, -0.29, -0.29, -0.29, -0.29, -0.29, -0.29], "states_at_the_Fermi_level_per_eV_and_cation": [0.19, 0.008, 0.00056, 4.4e-05, 2e-05, 0.00026, 0.0051, 0.093], "cations'_mean_Bader_charge_e": [2.29, 2.66, 2.67, 2.67, 2.67, 2.67, 2.67, 2.45]}, "r²SCAN+rVV10_interfaces": {"bottom": {"outermost_cations_to_the_electrode's_first_plane_A": 2.56, "that_plane's_buckling_A": 0.34, "outermost_non-metals'_heights_beyond_those_cations_A": {"O": [0.31, 0.35, 0.44, 0.46, 0.52, 0.91]}, "contacts_from_the_film_to_the_electrode": [{"pair": "O–W", "per_nm2": 8.8, "shortest_and_mean_A": [2.03, 2.09]}, {"pair": "Zr–W", "per_nm2": 15.1, "shortest_and_mean_A": [2.82, 3.26]}, {"pair": "Hf–W", "per_nm2": 15.1, "shortest_and_mean_A": [2.85, 3.31]}], "Bader_charge_of_the_electrode's_nearer_half_e_per_nm2": -0.08, "outermost_non-metals'_mean_Bader_charges_e": {"O": -1.26}, "search": "PET-MAD relaxed 192 structures, and DFT tried 4. In J/m² over the chosen one they had 0.00, 0.08, 0.11, 0.12 in r²SCAN+rVV10, roughly, and 0.00, 0.07, 0.09, 0.11 on PET-MAD."}, "top": {"outermost_cations_to_the_electrode's_first_plane_A": 2.8, "that_plane's_buckling_A": 0.28, "outermost_non-metals'_heights_beyond_those_cations_A": {"O": [1.15, 1.2, 1.23, 1.36, 1.36, 1.49]}, "contacts_from_the_film_to_the_electrode": [{"pair": "O–Mo", "per_nm2": 18.9, "shortest_and_mean_A": [2.06, 2.18]}, {"pair": "Hf–Mo", "per_nm2": 12.6, "shortest_and_mean_A": [2.95, 3.42]}, {"pair": "Zr–Mo", "per_nm2": 13.9, "shortest_and_mean_A": [2.95, 3.42]}], "Bader_charge_of_the_electrode's_nearer_half_e_per_nm2": 3.13, "outermost_non-metals'_mean_Bader_charges_e": {"O": -1.24}, "search": "PET-MAD relaxed 192 structures, and DFT tried 4. In J/m² over the chosen one they had 0.00, 0.04, 0.14, 0.15 in r²SCAN+rVV10, roughly, and 0.00, 0.05, 0.10, 0.11 on PET-MAD."}}, "r²SCAN+rVV10_structure": {"formula": "O96Hf24Zr24W55Mo55", "cell_A": [[5.245, 0.0, 0.0], [0.005, 15.105, 0.0], [-2.23, -3.051, 42.67]], "only_these_atoms_are_printed": "those from 0.7 Å inside the outermost cations' planes to 3.7 Å outside", "atoms_x_y_z_A": "W 4.96 6.93 -2.74; W 2.62 5.60 -2.73; W 1.57 11.08 -2.61; W 0.77 1.46 -2.59; W 1.16 13.81 -2.58; W 3.68 0.10 -2.58; W 3.89 12.43 -2.57; W 2.01 8.28 -2.49; W 4.49 9.73 -2.44; W 0.32 4.28 -2.42; W 3.09 2.80 -2.41; O 3.75 13.83 -0.91; O 1.11 13.90 -0.52; O 1.88 8.27 -0.46; O 4.45 9.41 -0.44; O 0.48 4.27 -0.35; O 3.10 3.02 -0.31; Zr 2.39 0.25 -0.08; Zr 2.53 10.15 0.00; Hf 5.10 12.46 0.01; Hf 5.05 2.39 0.01; Zr 2.47 4.94 0.02; Hf 5.20 7.58 0.04; O 1.85 4.08 16.94; O 1.85 9.12 16.95; O 4.46 13.51 17.02; Hf 0.13 10.10 17.53; Zr 2.67 12.57 17.59; Hf 0.18 5.10 17.62; Zr 2.81 7.45 17.64; Zr 2.82 2.39 17.64; Hf 0.19 0.12 17.66; O 4.62 6.76 18.77; O 1.94 0.79 18.81; O 4.53 1.64 18.85; O 1.11 11.39 18.97; O 1.87 5.92 18.98; O 3.92 10.11 19.10; Mo 0.05 12.97 20.29; Mo 0.90 7.42 20.30; Mo 2.26 14.30 20.32; Mo 3.73 5.77 20.34; Mo 4.29 3.23 20.35; Mo 2.82 11.56 20.36; Mo 0.34 10.07 20.47; Mo 1.38 4.49 20.47; Mo 3.15 8.75 20.52; Mo 4.59 0.41 20.55; Mo 1.84 1.93 20.57"}}, "run_times": ["r²SCAN+rVV10 relaxation of the film's bulk crystal in VASP (12 atoms): 974 s on 32 vCPUs (AMD EPYC).", "r²SCAN+rVV10, PBEsol, LDA, RPBE, TASK band edges of the film's bulk crystal in VASP (12 atoms): 110 s on 32 vCPUs (AMD EPYC).", "HSE06 band edges of the film's bulk crystal in VASP (12 atoms): 2,856 s on 32 vCPUs (AMD EPYC).", "r²SCAN+rVV10 Berry phases and PBEsol optical permittivity of the film's bulk crystal in VASP (12 atoms): 1,084 s on 32 vCPUs (AMD EPYC).", "r²SCAN+rVV10 relaxation of an electrode's bulk crystal in VASP, 2 runs (2 atoms): 164 to 181 s each on 16 vCPUs (AMD EPYC).", "search for an interface's structure with the learned potential PET-MAD, 4 runs (127 atoms): 578 to 1,125 s each on 32 vCPUs (AMD EPYC, Intel Xeon).", "first relaxation of a capacitor with the learned potential PET-MAD, 16 runs (163 to 254 atoms): 19 to 67 s each on 8 vCPUs (AMD EPYC, Intel Xeon).", "r²SCAN+rVV10 relaxation of a capacitor in VASP, with steps from PET-MAD, 17 runs (163 to 254 atoms): 1,349 to 8,897 s each on 32 vCPUs (AMD EPYC, Intel Xeon).", "search for the contact between two electrodes with the learned potential PET-MAD (110 atoms): 62 s on 32 vCPUs (AMD EPYC).", "r²SCAN+rVV10 single point of a capacitor in VASP, with Bader charges by critic2, 2 runs (254 atoms): 1,942 to 2,985 s each on 32 vCPUs (AMD EPYC, Intel Xeon).", "PBEsol, LDA, RPBE single points of a capacitor in VASP, 2 runs (254 atoms): 2,969 to 4,136 s each on 32 vCPUs (AMD EPYC).", "PBEsol single point of a capacitor in VASP, 2 runs (254 atoms): 2,628 to 3,051 s each on 32 vCPUs (AMD EPYC).", "r²SCAN+rVV10 single point of a capacitor with spin in VASP, 2 runs (254 atoms): 6,420 to 6,616 s each on 32 vCPUs (AMD EPYC).", "TASK single point of a capacitor in VASP, 2 runs (254 atoms): 3,507 to 3,599 s each on 32 vCPUs (AMD EPYC).", "r²SCAN+rVV10 band edges and Berry phase of a crystal that repeats the film's middle in VASP, 2 runs (12 atoms): 63 to 110 s each on 32 vCPUs (AMD EPYC, Intel Xeon)."]}